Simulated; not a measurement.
{"formula": "C30H20Cd3N14S12", "space_group": "P-1", "property": "point defect", "of": {"defect": "C vacancy", "site": ["C", "2i", 0.2353, 0.4353, 0.123]}, "method": {"name": "r²SCAN+rVV10 supercell at one k-point, searched from several starting structures in PBEsol, corrected for its size, and set against HSE06's band edges", "program": "VASP 6.6.1, with our DFT code for the band edges and the permittivity, and pydefect 0.10.1 for the correction"}, "notes": ["Only the nearest neighbours are listed, so longer bonds may be left out.", "The remaining notes are on the crystal's structure and ground state.", "The gap in r²SCAN+rVV10 is typically 20 to 30% too narrow, by our tests."], "caution": "Some of these results are doubtful; see the notes after them.", "values": {"stable_charges": null, "transition_levels": null, "formation_energy_with_fermi_level_at_valence_band_top_eV": null, "formation_energy_with_fermi_level_in_mid_gap_eV": null}, "structure": {"cell": {"a": 5.705, "b": 10.752, "c": 17.448, "alpha": 88.85, "beta": 86.14, "gamma": 89.02}, "sites": [["Cd", "1a", 0, 0, 0], ["Cd", "2i", 0.1105, 0.6493, 0.425], ["C", "2i", 0.0392, 0.1147, 0.3611], ["C", "2i", 0.038, 0.9784, 0.2297], ["C", "2i", 0.1286, 0.9737, 0.6477], ["C", "2i", 0.2075, 0.1369, 0.3007], ["C", "2i", 0.2096, 0.0661, 0.2346], ["C", "2i", 0.2352, 0.7266, 0.946], ["C", "2i", 0.2316, 0.3483, 0.1819], ["C", "2i", 0.2353, 0.4353, 0.123], ["C", "2i", 0.3728, 0.5118, 0.587], ["C", "2i", 0.3527, 0.7447, 0.2672], ["C", "2i", 0.404, 0.2023, 0.5362], ["C", "2i", 0.4135, 0.5621, 0.7773], ["C", "2i", 0.422, 0.4765, 0.8366], ["C", "2i", 0.4097, 0.3488, 0.2332], ["C", "2i", 0.4893, 0.8814, 0.0671], ["N", "2i", 0.1261, 0.0382, 0.7126], ["N", "2i", 0.2146, 0.2449, 0.5319], ["N", "2i", 0.2482, 0.6388, 0.9866], ["N", "2i", 0.3059, 0.9327, 0.0729], ["N", "2i", 0.4039, 0.5207, 0.1156], ["N", "2i", 0.4412, 0.5339, 0.4103], ["N", "2i", 0.4688, 0.2029, 0.7374], ["H", "2i", 0.0288, 0.9197, 0.1804], ["H", "2i", 0.0355, 0.1667, 0.4136], ["H", "2i", 0.0913, 0.2817, 0.1862], ["H", "2i", 0.1055, 0.4398, 0.0804], ["H", "2i", 0.2568, 0.1053, 0.7198], ["H", "2i", 0.2685, 0.993, 0.6043], ["H", "2i", 0.2712, 0.5591, 0.7393], ["H", "2i", 0.2945, 0.4037, 0.8472], ["H", "2i", 0.3395, 0.0781, 0.1869], ["H", "2i", 0.3925, 0.5821, 0.0691], ["S", "2i", 0.1104, 0.5759, 0.5861], ["S", "2i", 0.0989, 0.674, 0.274], ["S", "2i", 0.2131, 0.8483, 0.8889], ["S", "2i", 0.257, 0.1919, 0.9408], ["S", "2i", 0.3358, 0.8608, 0.4583], ["S", "2i", 0.4212, 0.2501, 0.3137]], "relaxed_in": "r²SCAN+rVV10", "starting_structure": "a measured one from the Crystallography Open Database"}, "ground_state": {"method": "r²SCAN+rVV10", "program": "our DFT code", "energy_above_hull_meV_per_atom": 249, "magnetic_order": "none"}, "notes_on_the_results": {"notes": ["Charges from +2 to −2 were calculated, in a supercell of 158 atoms whose images lie 11.4 Å apart. There, at one mean-value k-point, away from Γ, VASP relaxed ten defect structures with PBEsol, and then, with r²SCAN+rVV10, the best at each charge that the defect held. A relaxation stops, often at its first step in the second functional, once it is predicted to gain under 4 meV more in the first or 8 meV in the second, and that gain is counted. One that runs out of steps may have up to 50 meV left. The size correction (after Kumagai and Oba) uses a static permittivity of 4.2 to 6.8 by axis. Of three sites it is on the one that is lowest at a charge of 0, by 0.65 and 1.86 eV in PBEsol. Its other charges were started only there, and on another site its levels may differ. Of the 15 sites that C has, only three were calculated.", "The band edges are HSE06's, by our DFT code, 2.9 eV apart. Aligned by the mean electrostatic potential, HSE06's valence-band top lies 0.38 eV below r²SCAN+rVV10's, and its conduction-band bottom 0.37 eV above r²SCAN+rVV10's, whose gap is 2.16 eV with the supercell's settings. Unless it is said below, a deep level stays put while those edges move, so its depth changes by that edge's shift.", "The defect's levels aren't settled, since at a charge of −1 and −2 a run didn't finish or didn't settle.", "The study goes on without counting those runs of the defect, so none of the numbers below is settled. That leaves no calculated state at a charge of −2, though one there may be stable. It may lie far lower, so any formation energy below may be far too high, and any charge beyond those that were calculated is a guess. The states that are counted give no level in the gap.", "At a charge of 0, one H atom nearby moves 2.1 Å, into the empty site, and then has 1 C at 1.10 Å, and 3 atoms have between them formed 1 C–H bond of 1.10 Å and 1 C–N bond of 1.45 Å.", "Formation energy, not settled: 0.39 eV with the Fermi level in mid-gap (0.39 eV at the valence-band top and 0.39 eV at the conduction-band bottom), with a chemical potential, counted from the element at 0 K, of 0.00 eV for C, in equilibrium with elemental C and solid C₃H₆N₆. By these energies the crystal can't form from H₂ and N₂ at 1000 K and 1 bar (−0.71 eV for H and −1.03 eV for N), so, of the growths that its competing phases allow, the one that needs the least of those gases is taken, whether or not it is the best. These energies put the crystal 247 meV per atom above its competing phases of other formulas, so it is taken as level with them, which narrows the chemical potentials' range or fixes them.", "At a charge of −1 and −2 at least one starting structure didn't settle, or rearranged the whole cell, and is left out."], "on_the_method": {"known_error": "This sort of defect wasn't checked systematically, but donors' levels deeper than 0.1 eV were 0.4 eV from measured ones on average, and anion vacancies' 0.6 eV; formation energies were 0.5 eV off for Schottky and Frenkel pairs, nearly all in halides, and a like calculation of neutral oxygen vacancies was 0.8 eV off."}}, "run_times": {"this_property": ["Our DFT code, r²SCAN single point, 2 runs (79 atoms): 14 s (12 k-points) and 28 s (42 k-points) on 16 vCPUs (AMD EPYC).", "Our DFT code, r²SCAN single point with band energies, 3 runs (79 atoms): from 16 s (20 k-points, bands at 4 k-points) to 40 s (12 k-points, bands at 30 k-points) on 16 vCPUs (AMD EPYC), summing to 85 s.", "Our DFT code, HSE06 single point with band energies (79 atoms, 6 k-points, bands at 3 k-points): 5.5 min on 32 vCPUs (AMD EPYC).", "Our DFT code, r²SCAN DFPT Γ-point phonons, permittivity and Born charges with their ground state (79 atoms, 16 k-points, further k-points of its own for the field's response): 9.2 min on 16 vCPUs (AMD EPYC).", "pydefect, finite-size charge corrections, 6 runs: 2 to 4 s each on 4 vCPUs, summing to 18 s.", "Its runs, timed or not, include those on the perfect crystal, and any on an element, but not those behind its hull of competing phases."]}}